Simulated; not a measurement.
{"formula": "C16H12MnN2O4", "space_group": "P-1", "property": "electric field gradients and quadrupole couplings", "method": {"name": "r²SCAN+rVV10", "program": "dft", "known_error": "In our tests on 74 crystals, none a known magnet or with a U, 83 quadrupole couplings lay typically 10% from the measured ones, but small ones can be far off, and in four salts with nearly degenerate d orbitals Fe's Mössbauer splittings were mostly 1.6 to 3 times too large."}, "notes": ["The gradients are for atoms at rest. Vzz is the tensor's principal value of largest size. A coupling is the size of eQVzz/h, for the isotope's tabulated quadrupole moment Q (Stone, IAEA, INDC(NDS)-0833, 2021). A site's number counts its element's sites in the structure's order.", "The gradients are those of the magnetic state, whose order, uneven filling of the orbitals or slight distortion can give a site a gradient or an asymmetry that the structure's symmetry forbids. Where it makes a site's atoms differ, the largest is given. An NQR line leaves out the hyperfine field of that order, which would split it.", "Our tests had no ²H, and no ¹⁴N in a molecule. Where water or a CH₃, NH₃ or NH₄ group turns, a measured coupling is an average, and can be far smaller.", "The remaining notes are on the crystal's structure and ground state.", "Without a U, the gap in r²SCAN+rVV10 of a compound with moments on an open d shell can be several times too narrow.", "r²SCAN+rVV10 can choose the wrong magnetic order, or give one to a crystal that really has none."], "caution": "Some of these results are doubtful; see the notes after them.", "values": {"sites": {"N": {"Vzz_1e21_V_per_m2": -7.89, "asymmetry": 0.26, "isotope": "14N", "quadrupole_coupling_size_MHz": 3.9, "highest_NQR_line_MHz": 3.18}, "H1": {"Vzz_1e21_V_per_m2": 2.9, "asymmetry": 0.04, "isotope": "2H", "quadrupole_coupling_size_MHz": 0.2, "highest_NQR_line_MHz": 0.153}, "H2": {"Vzz_1e21_V_per_m2": 2.77, "asymmetry": 0.06, "isotope": "2H", "quadrupole_coupling_size_MHz": 0.191, "highest_NQR_line_MHz": 0.146}, "H3": {"Vzz_1e21_V_per_m2": 2.78, "asymmetry": 0.06, "isotope": "2H", "quadrupole_coupling_size_MHz": 0.192, "highest_NQR_line_MHz": 0.147}, "H4": {"Vzz_1e21_V_per_m2": 2.72, "asymmetry": 0.09, "isotope": "2H", "quadrupole_coupling_size_MHz": 0.188, "highest_NQR_line_MHz": 0.145}, "H5": {"Vzz_1e21_V_per_m2": 2.81, "asymmetry": 0.07, "isotope": "2H", "quadrupole_coupling_size_MHz": 0.194, "highest_NQR_line_MHz": 0.149}, "H6": {"Vzz_1e21_V_per_m2": 2.81, "asymmetry": 0.03, "isotope": "2H", "quadrupole_coupling_size_MHz": 0.194, "highest_NQR_line_MHz": 0.147}, "Mn": {"Vzz_1e21_V_per_m2": 1.55, "asymmetry": 0.82, "Vzz_axis": "at 90° to its shortest bond (to O)", "isotope": "55Mn", "quadrupole_coupling_size_MHz": 12.4, "highest_NQR_line_MHz": 3.37}, "C1": {"Vzz_1e21_V_per_m2": 3.6, "asymmetry": 0.17}, "C2": {"Vzz_1e21_V_per_m2": 3.15, "asymmetry": 0.01}, "C3": {"Vzz_1e21_V_per_m2": 3.46, "asymmetry": 0.79}, "C4": {"Vzz_1e21_V_per_m2": 3.06, "asymmetry": 0.68}, "C5": {"Vzz_1e21_V_per_m2": 2.65, "asymmetry": 0.29}, "C6": {"Vzz_1e21_V_per_m2": 2.76, "asymmetry": 0.44}, "C7": {"Vzz_1e21_V_per_m2": 3.25, "asymmetry": 0.46}, "C8": {"Vzz_1e21_V_per_m2": 3.48, "asymmetry": 0.36}, "O1": {"Vzz_1e21_V_per_m2": -12.2, "asymmetry": 0.68, "isotope": "17O", "quadrupole_coupling_size_MHz": 7.56, "highest_NQR_line_MHz": 2.11}, "O2": {"Vzz_1e21_V_per_m2": -14.4, "asymmetry": 0.48, "isotope": "17O", "quadrupole_coupling_size_MHz": 8.94, "highest_NQR_line_MHz": 2.57}}}, "structure": {"cell": {"a": 4.914, "b": 7.838, "c": 9.495, "alpha": 69.05, "beta": 79.76, "gamma": 74.23}, "sites": [["N", "2i", 0.0412, 0.8127, 0.8503], ["H", "2i", 0.0746, 0.5218, 0.5915], ["H", "2i", 0.136, 0.7397, 0.3512], ["H", "2i", 0.2514, 0.5176, 0.1716], ["H", "2i", 0.2754, 0.3137, 0.0172], ["H", "2i", 0.3557, 0.9262, 0.7035], ["H", "2i", 0.3944, 0.1827, 0.5214], ["Mn", "1a", 0, 0, 0], ["C", "2i", 0.059, 0.607, 0.6619], ["C", "2i", 0.1216, 0.415, 0.2068], ["C", "2i", 0.1286, 0.3068, 0.1175], ["C", "2i", 0.2203, 0.8297, 0.7248], ["C", "2i", 0.2317, 0.7355, 0.623], ["C", "2i", 0.3385, 0.7696, 0.3529], ["C", "2i", 0.4111, 0.7751, 0.4806], ["C", "2i", 0.5027, 0.8167, 0.2027], ["O", "2i", 0.2487, 0.1601, 0.8092], ["O", "2i", 0.3783, 0.8282, 0.0924]], "relaxed_in": "r²SCAN+rVV10", "starting_structure": "a measured one from the Crystallography Open Database"}, "ground_state": {"method": "r²SCAN+rVV10", "program": "dft", "energy_above_hull_meV_per_atom": 219, "magnetic_order": "antiferromagnetic"}, "notes_on_the_results": {"notes": ["By Löwdin's projections, Mn's d orbitals hold 5.20 electrons, and dxy + dx²−y² − (dxz + dyz)/2 − dz² is 0.00, with z along the axis of Vzz. These counts move charge from anions to cations, so they compare only between sites with like neighbours, and to about 0.03 electron. A positive imbalance makes Vzz more positive, but uneven p orbitals, which aren't counted, often outweigh it.", "Where the asymmetry is near 1, Vzz's sign and axis say little.", "The remaining notes are on the crystal's structure and ground state.", "Its volume ends 5% smaller than in the measured structure from which it began. The calculation leaves out thermal and zero-point expansion."]}, "run_times": {"this_property": ["r²SCAN+rVV10 single point with electric field gradients (70 atoms, 72 k-points, spin-polarised): 2.3 min on 16 vCPUs (AMD EPYC).", "r²SCAN+rVV10 single point (70 atoms, 72 k-points, spin-polarised): 3.3 min on 16 vCPUs (AMD EPYC).", "Together these used 90 vCPU-minutes."]}}